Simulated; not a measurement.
{"formula": "C6H10N2O4", "space_group": "Ibam", "property": "orbital make-up of the electronic states", "method": {"name": "r²SCAN+rVV10, with Löwdin's projections of the states", "program": "our DFT code", "known_error": "In our tests on 61 crystals, our DFT code and VASP agreed within 0.05 eV on a centre and 1 point on a share nine times in ten, but another choice of orbitals often changes a share by 10 to 60% of itself, and typically moves a centre by 0.1 eV, or by 0.3 for an early metal's d and 0.7 for a metal's p."}, "notes": ["Our DFT code projects the states on free atoms' orbitals, made orthogonal by Löwdin's method, and our own script averages over energy, so counts and shares are approximate.", "A shell's centre is the mean energy of the middle 80% of its filled states, over all its element's atoms, and its marks are the means around their 10% and 90% points. Its count includes its share of the bonds, so a formally empty shell has one too.", "What a shell has below the lowest energy that is counted, as in the 2s bands of N, O and F, is left out, so its count can be short.", "Energies are from the valence-band top, and states are counted down to −12 eV. A shell may have gaps between its marks, so its centre is a mean and needn't be a level. Weight in a distant band can pull a mark far out, and the centre too.", "The shares of the highest filled and the lowest empty state are means over any states that are degenerate with them. Those within 0.3 eV can differ, since a flatter band nearby can outweigh that state.", "The rest of the states lies in shells that aren't named, such as most elements' outer s, or in no orbital, as between the atoms."], "caution": "The crystal's structure or ground state is in some doubt; see the notes after the results.", "values": {"filled_shells": {"C 2p": {"electrons_per_atom": 2.4, "centre_eV": -5.37, "lower_mark_eV": -9.7, "upper_mark_eV": -0.6}, "H 1s": {"electrons_per_atom": 0.5, "centre_eV": -7.76, "lower_mark_eV": -9.3, "upper_mark_eV": -4.8}, "O 2p": {"electrons_per_atom": 4.7, "centre_eV": -3.62, "lower_mark_eV": -7.5, "upper_mark_eV": -0.8}, "N 2p": {"electrons_per_atom": 4.2, "centre_eV": -8.02, "lower_mark_eV": -8.8, "upper_mark_eV": -5.7}}, "shares_within_0.3_eV_of_the_valence_band_top_percent": {"C 2p": 65, "O 2p": 33, "N 2p": 1, "the rest": 1}, "shares_within_0.3_eV_of_the_conduction_band_bottom_percent": {"C 2p": 53, "O 2p": 42, "H 1s": 2, "N 2p": 1, "the rest": 3}, "shares_of_the_highest_filled_state_percent": {"C 2p": 68, "O 2p": 30, "N 2p": 1, "the rest": 1}, "shares_of_the_lowest_empty_state_percent": {"C 2p": 55, "O 2p": 39, "H 1s": 2, "N 2p": 1, "the rest": 3}}, "structure": {"cell": {"a": 8.25, "b": 12.228, "c": 6.731}, "sites": [["C", "8j", 0.0799, 0.1047, 0], ["C", "8j", 0.0892, 0.8985, 0], ["C", "8j", 0.1745, 0.9974, 0], ["H", "8j", 0.1572, 0.8226, 0], ["H", "16k", 0.0707, 0.2958, 0.1608], ["H", "16k", 0.0731, 0.3947, 0.3371], ["O", "8j", 0.1631, 0.1918, 0], ["O", "8j", 0.173, 0.5034, 0], ["N", "8g", 0, 0.3454, 0.25]], "relaxed_in": "r²SCAN+rVV10", "starting_structure": "a measured one from the Crystallography Open Database"}, "ground_state": {"method": "r²SCAN+rVV10", "program": "our DFT code", "energy_above_hull_meV_per_atom": 146, "magnetic_order": "none"}, "notes_on_the_results": {"notes": ["The remaining notes are on the crystal's structure and ground state.", "Its volume ends 6% smaller than in the measured structure from which it began. The calculation leaves out thermal and zero-point expansion.", "In our tests on crystals of molecules, so narrow a gap in r²SCAN+rVV10 was typically 25 to 40% narrower than HSE06's, which may itself be too narrow."]}, "run_times": {"this_property": ["Our DFT code, r²SCAN+rVV10 single point with density of states (44 atoms, 5×5×5 k-mesh, 11×11×11 k-mesh for the density of states): 47 s on 16 vCPUs (AMD EPYC)."]}}